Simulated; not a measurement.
{"formula": "ScMoMn", "space_group": "Imma", "property": "plasma frequency and Fermi velocity", "method": {"name": "r²SCAN", "program": "The DFT code and BoltzTraP2 26.3.1", "known_error": "In our tests on 28 metals, its plasma frequencies missed the measured ones by 13% in the median and were mostly too high, most of all in the magnets Fe and FeSn, at 1.7 and 2.6 times the measured."}, "notes": ["BoltzTraP2 interpolated the bands from 1183 irreducible k-points. The sums over the Fermi surface are at 300 K, without spin–orbit coupling. The plasma frequency is Drude's, unscreened. All electrons are taken to have one mean free path λ, which isn't calculated. Correlations that make electrons heavier are left out.", "These are the figures of the magnetic order that is given, and can change much with that order.", "The remaining notes are on the crystal's structure and ground state.", "r²SCAN can give a metal moments that are too large, or that the real one lacks, and can choose the wrong order."], "values": {"plasma_frequency_eV": 2.69, "rms_fermi_velocity_1e5_m_per_s": 2.58, "resistivity_times_mean_free_path_1e-16_ohm_m2": 19.6, "lowest_plasma_frequency_eV": 1.97, "highest_plasma_frequency_eV": 3.64, "resistivity_times_mean_free_path_along_best_axis_1e-16_ohm_m2": 11.9, "resistivity_times_mean_free_path_along_worst_axis_1e-16_ohm_m2": 30.2}, "structure": {"cell": {"a": 5.336, "b": 5.072, "c": 7.507}, "sites": [["Sc", "4e", 0, 0.25, 0.625], ["Mo", "4a", 0, 0, 0], ["Mn", "4c", 0.25, 0.25, 0.25]], "relaxed_in": "r²SCAN", "starting_structure": "a calculated one from the Alexandria database"}, "ground_state": {"method": "r²SCAN", "program": "dft", "energy_above_hull_meV_per_atom": 51, "magnetic_order": "antiferromagnetic"}, "notes_on_the_results": {"notes": ["The plasma frequency is 3.64 eV along b, 2.13 along c and 1.97 along a, with a root mean square of 2.69. On their own k-mesh, these sums have 0.70 states per eV and atom at the Fermi level.", "The resistivity times λ is 11.9 × 10⁻¹⁶ Ω m² along b, 27.6 along a and 30.2 along c, with a harmonic mean of 19.6."]}, "run_times": {"this_property": ["r²SCAN single point with band energies, 9 runs (12 atoms, 500 k-points, spin-polarised): from 28 s (bands at 175 k-points) to 64 s (bands at 320 k-points) on 16 vCPUs (AMD EPYC), summing to 7.2 min.", "BoltzTraP2, band interpolation and Boltzmann transport, 4 runs (12 atoms, 24 bands): from 5 s (72 irreducible k-points) to 12 s (1,183 irreducible k-points) on 4 vCPUs (Intel Xeon), summing to 33 s.", "Together these used 2.0 vCPU-hours."]}}